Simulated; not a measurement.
{"step": "Ti(C6H6)2* → Ti(cyclo[CCHCHCHCHCH])(C6H6)* + H*", "covered_by": "H*, 24 in the cell, or 13.2 a nm²", "abbreviations": {"C6H6": "benzene, C6H6"}, "face": "C54-TiSi₂(111)", "about": "Part of a network of reactions for the thermal atomic layer deposition of TiSi2 on itself. The slab was cut from the crystal at rev-vdW-DF2's lattice (a = 4.805, b = 8.267, c = 8.541 Å), and is 6.9 Å thick, with its lowest 42% of atoms held and Si outermost. In rev-vdW-DF2 it had the lowest surface energy of 26 endings of 9 low-index faces that aren't polar, each in its smallest cell, at chemical potentials midway between those of the film's equilibria with its two neighbouring solids. In rev-vdW-DF2's tests of this slab with Cl, CO and an adatom, a finer k-mesh than the energies' moved an energy of adsorption by up to 0.01 eV (1.1%), a wider cell (where the site was the same) by 0.006 eV (0.5%), and more held layers by 0.04 eV (3.5%), where the percentages are of those energies' mean size. The film is taken to be this form of the crystal, though it may grow in another, or be amorphous.", "method": "Plane-wave PAW DFT in our DFT code. rev-vdW-DF2 made the structures and vibrations, from starts that learned potentials proposed, and r²SCAN+rVV10, optB88-vdW and RPBE are single points on those structures. optB88-vdW is close kin to rev-vdW-DF2, so their agreement shows little. RPBE has no dispersion, so it binds large fragments too weakly, to the slab and to each other. A star marks what is adsorbed. Energies are electronic, with no zero-point energy unless they say so. PET-MAD ran with D3 dispersion. The slab is Ti32Si64, with its lowest 40 atoms held, in a cell of 1.82 nm² by 27.5 Å, with a dipole correction. Its k-mesh is 2×2 shifted for structures and 2×2 shifted for energies, which are extrapolated from a Gaussian smearing of 0.2 eV. Each energy had a search for lower electronic states. rev-vdW-DF2's also tested for a magnet, and the other methods have spin only where it found one. In a bond or a structure the slab's atoms are marked (s) and the layer's (l), and z is from the slab's highest atom under the layer alone. Atoms count as bonded within 1.22 times the sum of their covalent radii plus 0.1 Å, and hollows of different stacking aren't told apart. Wavenumbers are with the slab held still, so by the reduced mass the stretch of a bond to one of its atoms is too low, by up to about half where that atom is much the lighter. The layer is held still too, so the stretch of a heavy atom's bond to one of its light atoms can be several times too low. The layer's copies are spectators, and whatever the equation names is added to them. Every structure has that same count, which stay whole on the slab but are arranged anew, and its energy is taken against the layer alone, as its own search arranged it, which needn't be the lowest way. What is added can squeeze the spectators into the rest of a small cell, which can cost more than on a wide face at this coverage. Only a metal atom that is added, bare or in a complex, may bond to spectators, and not if one of its ligands is their like. Any other bond to one counts as another species, and so as another step. Whether such a layer would form, or last at a process's temperature, isn't tested here. Each reactant and product is at its lowest found, in a cell of its own with the whole layer. But Ti(C6H6)2* was sought by landing the free molecule, so a lower form may lie behind a barrier. A path may pass through such a form, and the values still count from the given one.", "the_layer_alone_in_rev-vdW-DF2": {"copies_by_their_bonds": {"H to 1 Si and 1 Ti": 18, "H to 1 Si": 5, "H to 1 Si and 2 Ti": 1}, "it_rebuilds_the_face": "It moves atoms of the slab by up to about 1.4 Å."}, "search": "The learned potential PET-MAD began 18 scans and 40 guesses with the bonds half made, tried tops in 80 further arrangements of the spectators, and refined the lowest. DFT tried 3 of its lowest paths, and a lower one may exist. Moves between sites, of the spectators too, are taken to be faster than the step.", "known_errors": ["Against 15 barriers of small molecules on Ru, Rh, Ir and NiAl, derived from measurements (three are those of functionals that match molecular beams, one of them RPBE), the mean absolute error was 0.41 eV (46% of the mean size) in rev-vdW-DF2, 0.50 (55%) in r²SCAN+rVV10, 0.35 (39%) in optB88-vdW and 0.16 (18%) in RPBE. On average rev-vdW-DF2 put the 7 from the gas 0.56 eV (77%) too low, the 5 splittings on the surface 0.29 eV (31%) too low and the 3 recombinations 0.28 eV (22%) too high. In rev-vdW-DF2, 29 differences between them of over 0.2 eV (0.87 on average) were 58% off, and 86% had the right sign. So rev-vdW-DF2 missed our pass mark (0.2 eV and 25%, with differences under 50% off and 85% right in sign). RPBE met it. Trends between faces are barely tested. No measured case had a halogen, a precursor or a large ligand, or was on Mo or a silicide.", "In all 26 whole reactions that were checked against tabulated enthalpies (of metal halides, carbonyls and RuO₄), all four methods put the way from the gaseous precursor to the film too far uphill, by a mean 1.6 to 1.9 eV a molecule (47% to 57% of the mean size). Their spread doesn't show this error, and how it's shared among the steps is unknown.", "That check is of clean faces. Among spectators only two values were checked, water's binding among O on Ru and CO's barrier to burning among O on Rh (with 0.44 of a layer, against the measured 0.5), and the mean absolute error was 0.18 eV (20% of the mean size) in rev-vdW-DF2, 0.33 (37%) in r²SCAN+rVV10, 0.18 (21%) in optB88-vdW and 0.27 (30%) in RPBE. These are too few for a pass.", "A lower arrangement may exist. A fragment that is no step's reactant has seldom had such a start.", "Of 161 random states and tops on covered faces, a search twice as long from another seed found one lower by over 0.1 eV for 29 (18%), by 1.12 eV at most, and only a higher one for 25. It found one for 1 of the 2 that had none.", "In 14 random cases with no spin in the narrower cells, VASP's r²SCAN+rVV10 gave the saddles' heights over their two ends within 0.008 eV of this program's on average (1.0% of their mean size), and 0.04 eV at worst."], "outcome": "The top is a saddle that was converged on DFT's forces, with a negative curvature along its mode. DFT relaxations from its two sides gave the structures before and after it. Those could stop at 0.05 eV/Å, so either may be a shelf and no true minimum.", "top_above_the_reactants_eV": {"covered": {"r²SCAN+rVV10": 1.02, "optB88-vdW": 1.03, "RPBE": 1.3}, "clean": {"rev-vdW-DF2": 0.58, "r²SCAN+rVV10": 0.61, "optB88-vdW": 0.7, "RPBE": 0.75}}, "top_above_the_free_molecule_eV": {"covered": {"r²SCAN+rVV10": 0.23, "optB88-vdW": 0.08, "RPBE": 1.6, "signs": "agree"}, "clean": {"rev-vdW-DF2": -0.48, "r²SCAN+rVV10": -0.55, "optB88-vdW": -0.46, "RPBE": 0.99}}, "rise_of_the_top_from_the_clean_face_eV": {"r²SCAN+rVV10": 0.78, "optB88-vdW": 0.54, "RPBE": 0.61, "signs": "agree"}, "rates": {"about": "By transition-state theory, at kT/h over the highest in free energy of the top and the two sides, with no tunnelling, diffusion or count of equivalent paths. Where two fragments meet, a constant is per site, and is to be multiplied by both coverages. The adsorbate's atoms vibrate harmonically on a rigid slab, with imaginary modes and those under 50 cm⁻¹ raised to that, which understates the entropy of what is loosely bound. They leave out the layer's own vibrations and the entropy of its arrangements. The products apart have no energy here, so no rise to them is counted.", "°C": [200, 300, 400], "forward": {"rev-vdW-DF2_prefactor_over_the_top_at_300_°C_per_s": "9.5e+11", "log10_rate_constant_per_s": {"rev-vdW-DF2": [3.7, 5.2, 6.2], "r²SCAN+rVV10": [2.7, 4.4, 5.5], "optB88-vdW": [2.7, 4.3, 5.5], "RPBE": [-0.2, 2.0, 3.5], "range": [3.9, 3.2, 2.7], "range_without_RPBE": [1.0, 0.9, 0.7]}}, "from_the_gas": {"about": "Of an ideal gas that is trapped at every collision, and then either leaves or takes this step, on 15 sites a nm². It assumes a free way to where the path begins, which may be a ready hole in the layer, so the real chance may be orders of magnitude lower.", "collisions_per_site_and_s_at_10_Pa": [5700.0, 5100.0, 4700.0], "log10_chance_per_collision_if_the_way_in_is_free": {"rev-vdW-DF2": [-5.3, -5.1, -4.9], "r²SCAN+rVV10": [-6.1, -5.7, -5.4], "optB88-vdW": [-4.6, -4.5, -4.3], "RPBE": [-20.7, -17.8, -15.7], "range": [16.1, 13.3, 11.4], "range_without_RPBE": [1.5, 1.2, 1.1]}}}, "in_rev-vdW-DF2": {"apart": {"Ti(C6H6)2*": "it lies clear of the slab", "H*": "H to 1 Si"}, "along_the_path": {"before": {"eV_against_the_top_on_the_structures_mesh": -0.87, "parting_C14–H15_Å": 1.09, "bonded": "Ti to 1 Si"}, "top": {"eV_against_the_top_on_the_structures_mesh": 0.0, "parting_C14–H15_Å": 1.48, "bonded": "C to 1 Si; H to 1 Si"}, "after": {"eV_against_the_top_on_the_structures_mesh": -1.16, "parting_C14–H15_Å": 2.5, "bonded": "C to 1 Si; H to 1 Si and 1 Ti"}}, "at_the_top": {"bonds_to_the_slab_Å": {"C14–Si(s)": [1.99], "H15–Si(s)": [1.84]}, "own_bonds_Å": {"Ti1–C2": 2.33, "Ti1–C4": 2.3, "C2–C4": 1.41, "Ti1–C6": 2.25, "C4–C6": 1.43, "Ti1–C8": 2.29, "C6–C8": 1.43, "Ti1–C10": 2.28, "C8–C10": 1.41, "Ti1–C12": 2.28, "C2–C12": 1.42, "C10–C12": 1.43, "Ti1–C14": 2.23, "Ti1–C16": 2.23, "C14–C16": 1.45, "Ti1–C18": 2.27, "C16–C18": 1.41, "Ti1–C20": 2.28, "C18–C20": 1.42, "Ti1–C22": 2.29, "C20–C22": 1.42, "Ti1–C24": 2.25, "C14–C24": 1.45, "C22–C24": 1.41}, "bader_charge_e": -0.36, "bader_charges_e": {"Ti1": 1.46, "C2": -0.12, "C4": -0.14, "C6": -0.15, "C8": -0.12, "C10": -0.13, "C12": -0.17, "C14": -0.71, "C16": -0.17, "C18": -0.12, "C20": -0.14, "C22": -0.13}, "work_function_eV": {"the_layer_alone": 4.57, "with_it": 3.65}, "wavenumbers_cm-1": "1257i 34 46 50 56 69 85 99 189 199 252 297 303 373 390 405 408 417 436 487 574 590 597 607 618 628 708 722 743 771 791 792 819 839 849 873 877 881 902 950 959 977 983 997 1008 1024 1037 1106 1120 1124 1126 1144 1231 1309 1315 1350 1384 1387 1410 1418 1422 1442 1453 1486 3089 3091 3095 3100 3103 3104 3105 3109 3114 3119 3123", "to_the_nearest_spectators_Å": ["H17–H(l) 1.95", "H25–H(l) 2.15", "H13–H(l) 2.24"], "structure_Å": "Ti1 0.00 0.00 3.21; C2 -1.87 1.31 2.78; H3 -2.30 1.54 1.80; C4 -2.28 0.15 3.46; H5 -3.04 -0.50 3.02; C6 -1.67 -0.19 4.70; H7 -1.97 -1.09 5.23; C8 -0.70 0.69 5.28; H9 -0.25 0.44 6.23; C10 -0.26 1.82 4.56; H11 0.53 2.45 4.97; C12 -0.82 2.13 3.29; H13 -0.48 2.99 2.72; C14 1.14 -0.72 1.44; H15 1.53 -1.15 0.07; C16 0.41 -1.84 2.02; H17 -0.31 -2.39 1.41; C18 0.57 -2.20 3.37; H19 -0.03 -3.01 3.78; C20 1.44 -1.46 4.22; H21 1.50 -1.70 5.28; C22 2.20 -0.39 3.68; H23 2.85 0.19 4.33; C24 2.07 -0.02 2.32; H25 2.58 0.86 1.96; Si(s) 0.48 0.35 -0.10; H(l) -1.18 -1.44 -0.05; H(l) 3.26 0.21 0.03; H(l) 0.61 4.27 1.25"}}, "notes": ["Ti(C6H6)2* is bound differently on the clean face (Ti to 1 Si), so the two faces' values are of unlike states.", "The two faces' tops are bound in unlike ways, so their difference includes a change of path.", "In RPBE the reactant lies above the free molecule at this structure, so barriers and rates from that state mean little there."], "doubts": ["The barrier to getting through the layer from the gas has no estimate here, and may be what limits this step."], "notes_on_the_results": {"doubts": ["Ti(C6H6)2*, with the layer, moves an atom of the slab by about 1.35 Å, so it doesn't simply lie on the face as that was cut.", "H*, with the layer, moves an atom of the slab by about 1.39 Å, so it doesn't simply lie on the face as that was cut.", "The top, with the layer, moves an atom of the slab by about 1.32 Å, so it doesn't simply lie on the face as that was cut.", "The top is taken against the reactant's rearranged layer too."]}, "run_times": ["a search for a fragment's layers with the learned potential PET-MAD (139 atoms): 2,913 s on 16 vCPUs (AMD EPYC).", "anneals by molecular dynamics, and relaxations with a learned potential, and not DFT (120 atoms): 164 s on one shared H100.", "relaxations with a learned potential, and not DFT (120 atoms): 1 s on one shared H100.", "rev-vdW-DF2 relaxation of a slab in our DFT code, 5 runs (120 atoms): 75 to 157 s each on 16 vCPUs (AMD EPYC, Intel Xeon).", "rev-vdW-DF2 single point on a slab in our DFT code, with a search for lower electronic states, 6 runs (120 to 145 atoms): 47 to 548 s each on 16 vCPUs (AMD EPYC, Intel Xeon).", "a search for a fragment's poses with the learned potential PET-MAD (121 atoms): 1,454 s on 16 vCPUs (AMD EPYC).", "a search for a step's saddles with the learned potential PET-MAD, 2 runs (121 to 145 atoms): 1,821 to 2,337 s each on 16 vCPUs (AMD EPYC, Intel Xeon).", "a search for a fragment's poses among spectators with the learned potential PET-MAD (145 atoms): 2,500 s on 16 vCPUs (Intel Xeon).", "rev-vdW-DF2 search for a saddle and its ends in our DFT code, with the learned potential PET-MAD choosing the steps (145 atoms): 2,961 s on 16 vCPUs (Intel Xeon).", "r²SCAN+rVV10 single point on a slab in our DFT code, with a search for lower electronic states, 3 runs (120 to 145 atoms): 116 to 159 s each on 16 vCPUs (AMD EPYC, Intel Xeon).", "optB88-vdW single point on a slab in our DFT code, with a search for lower electronic states, 3 runs (120 to 145 atoms): 39 to 78 s each on 16 vCPUs (AMD EPYC, Intel Xeon).", "RPBE single point on a slab in our DFT code, with a search for lower electronic states, 3 runs (120 to 145 atoms): 23 to 38 s each on 16 vCPUs (AMD EPYC, Intel Xeon).", "rev-vdW-DF2 force constants of an adsorbate by finite differences in our DFT code, 5 runs (145 atoms): 627 to 1,132 s each on 16 vCPUs (AMD EPYC, Intel Xeon)."]}